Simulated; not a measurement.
{"formula": "KAgBeCl4", "space_group": "P2_1/m", "property": "spin–orbit splittings at the band edges", "method": {"name": "r²SCAN with spin–orbit coupling", "program": "dft", "known_error": "In our tests on 11 semiconductors with no atom heavier than tellurium, r²SCAN's split-off energies were typically 5% under the measured ones (in Carrier and Wei, arXiv:cond-mat/0403409), while its gaps are usually too narrow, and its spin splittings have had only one test against measurement (Sakano et al., arXiv:1205.3005)."}, "notes": ["The bands, and so the gap, were made self-consistent with spin–orbit coupling, with no atom moved.", "The crystal has an inversion, which with time reversal keeps every level twofold, so no band's spins are split.", "Coordinates of k are in the reciprocal axes of the conventional cell.", "The remaining notes are on the crystal's structure and ground state.", "r²SCAN+rVV10 puts Cu's and Ag's filled d levels too high, so such a compound's gap is typically 1 to 2 eV too narrow, and can close."], "values": {"r²SCAN_gap_without_the_coupling_eV": 4.13, "r²SCAN_gap_with_the_coupling_eV": 4.09, "valence_top_at": "near k = (0.46, 0.38, 0.02)", "conduction_bottom_at": "Γ", "valence_spin_splitting_meV": 0, "valence_spin_splitting_coefficient_α_eV_Å": 0, "conduction_spin_splitting_meV": 0, "conduction_spin_splitting_coefficient_α_eV_Å": 0}, "structure": {"cell": {"a": 6.2, "b": 6.68, "c": 8.131, "beta": 107.78}, "sites": [["K", "2e", 0.2282, 0.25, 0.429], ["Ag", "2e", 0.2806, 0.25, 0.9534], ["Be", "2e", 0.7089, 0.25, 0.8144], ["Cl", "2e", 0.8878, 0.25, 0.6428], ["Cl", "2e", 0.9157, 0.25, 0.0579], ["Cl", "4f", 0.502, 0.5088, 0.2286]], "relaxed_in": "r²SCAN+rVV10", "starting_structure": "a calculated one from the Alexandria database"}, "ground_state": {"method": "r²SCAN+rVV10", "program": "dft", "energy_above_hull_meV_per_atom": 12, "magnetic_order": "none"}, "notes_on_the_results": {"notes": ["Without the coupling, neither edge is a threefold level that lies clear of the other bands, so no split-off energy is given."]}, "run_times": {"this_property": ["r²SCAN single point, 2 runs (14 atoms): 10 s (30 k-points) and 23 s (120 k-points) on 4 vCPUs (Intel Xeon).", "r²SCAN single point with band energies (14 atoms, 30 k-points, bands at 76 k-points): 17 s on 16 vCPUs (Intel Xeon).", "r²SCAN single point with band energies, 2 runs (14 atoms, 30 k-points): 14 s (bands at 9 k-points) and 15 s (bands at 28 k-points) on 4 vCPUs (Intel Xeon).", "r²SCAN+SOC single point with band energies (14 atoms, 30 k-points, with a search for the band edges over many further k-points): 20 s on 16 vCPUs (Intel Xeon).", "Together these used 14 vCPU-minutes."]}}